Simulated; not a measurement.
{"formula": "CoTi(SO4)3", "space_group": "Cc", "property": "a calculation that gave no result", "of": {"calculation": "the dielectric response"}, "method": {"name": "the dielectric response, for the crystal as relaxed in r²SCAN+U (U = 2.3 eV on Co and 1.4 eV on Ti)", "program": "dft"}, "notes": ["Perturbation theory here doesn't take r²SCAN+U with spin. So this calculation moves atoms for the vibrations and the Born charges, and takes the electronic permittivity from HSE06, or failing that from PBEsol. It also repeats the whole in PBEsol, for comparison.", "The remaining notes are on the crystal's structure and ground state.", "In our tests on oxides, the gap in r²SCAN with a U missed measured ones by 0.5 eV on average, and was about as often too wide as too narrow.", "r²SCAN+U can choose the wrong magnetic order, or give one to a crystal that really has none.", "With a U, an order of the d orbitals can distort a crystal far more than it really does."], "structure": {"cell": {"a": 14.336, "b": 8.211, "c": 9.217, "beta": 121.42}, "sites": [["Co", "4a", 0, 0.2469, 0], ["Ti", "4a", 0.1959, 0.2499, 0.5853], ["S", "4a", 0.1009, 0.0404, 0.7925], ["S", "4a", 0.2399, 0.3956, 0.2905], ["S", "4a", 0.452, 0.1109, 0.7898], ["O", "4a", 0.0155, 0.06, 0.1607], ["O", "4a", 0.0395, 0.2932, 0.4375], ["O", "4a", 0.0566, 0.1707, 0.8436], ["O", "4a", 0.1673, 0.2804, 0.1617], ["O", "4a", 0.1702, 0.1106, 0.7302], ["O", "4a", 0.1797, 0.0617, 0.4431], ["O", "4a", 0.2076, 0.434, 0.725], ["O", "4a", 0.2263, 0.3896, 0.4417], ["O", "4a", 0.3507, 0.21, 0.7322], ["O", "4a", 0.3526, 0.369, 0.3412], ["O", "4a", 0.439, 0.0476, 0.3439], ["O", "4a", 0.474, 0.1008, 0.6534]], "relaxed_in": "r²SCAN+U (U = 2.3 eV on Co and 1.4 eV on Ti)", "starting_structure": "a guess, made by putting other elements into another crystal's structure, and relaxing or resizing it with learned potentials"}, "ground_state": {"method": "r²SCAN+U", "program": "dft", "energy_above_hull_meV_per_atom": 0, "magnetic_order": "antiferromagnetic"}, "notes_on_the_results": {"notes": ["It was stopped before it finished.", "The remaining notes are on the crystal's structure and ground state.", "The crystal's relaxation began in space group R3c with 34 atoms in the primitive cell, and didn't keep that symmetry."]}, "run_times": {"this_calculation": ["r²SCAN+U finite-difference Γ-point phonons with their ground state, unfinished (34 atoms, 36 k-points, spin-polarised): 5.0 h on 16 vCPUs (Intel Xeon)."]}}